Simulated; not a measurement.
{"formula": "Cs4Ti3S14", "space_group": "C2/c", "property": "Bader charges", "method": {"name": "r²SCAN+rVV10, with Bader's analysis of the density", "program": "our DFT code", "known_error": "In our tests on over 100 crystals, our DFT code's and VASP's mean charges of an element differed by 0.01 e in the median, and by about 0.3 e at most, in perchlorates, where our DFT code's match a calculation with all the electrons."}, "notes": ["Sites are numbered by element in the order of the structure's list, and are given only where an element's atoms differ by 0.05 e or more.", "A Bader charge is not an oxidation state: in a salt it's usually smaller, and in an alloy it also counts how the atoms share the space.", "Our own script averages the atoms' charges, and gives any maximum of the density on a bond between two like atoms of a non-metal or metalloid to those atoms.", "The remaining notes are on the crystal's structure and ground state.", "The gap in r²SCAN+rVV10 is typically 20 to 30% too narrow, by our tests."], "values": {"mean_charges_e": {"Cs": 0.83, "Ti": 1.79, "S": -0.62}, "charges_of_unlike_sites_e": {"S1": -0.55, "S2": -0.53, "S3": -0.57, "S4": -0.52, "S5": -0.57, "S6": -0.55, "S7": -1.05}, "mean_basin_volumes_Å3": {"Cs": 36.9, "Ti": 8.9, "S": 27.5}}, "structure": {"cell": {"a": 21.277, "b": 8.418, "c": 13.683, "beta": 113.37}, "sites": [["Cs", "8f", 0.0605, 0.2388, 0.1499], ["Cs", "8f", 0.2064, 0.3208, 0.6148], ["Ti", "4e", 0, 0.738, 0.25], ["Ti", "8f", 0.1672, 0.2537, 0.9175], ["S", "8f", 0.0416, 0.3425, 0.614], ["S", "8f", 0.0682, 0.0929, 0.916], ["S", "8f", 0.0844, 0.4745, 0.8702], ["S", "8f", 0.0971, 0.1656, 0.7165], ["S", "8f", 0.1466, 0.0365, 0.4011], ["S", "8f", 0.1725, 0.4917, 0.3435], ["S", "8f", 0.2207, 0.2818, 0.0976]], "relaxed_in": "r²SCAN+rVV10", "starting_structure": "a measured one from the Crystallography Open Database"}, "ground_state": {"method": "r²SCAN+rVV10", "program": "our DFT code", "energy_above_hull_meV_per_atom": 0, "magnetic_order": "none"}, "run_times": {"this_property": ["Our DFT code, r²SCAN+rVV10 single point with Bader charges (42 atoms, 36 k-points): 51 s on 16 vCPUs (AMD EPYC)."]}}